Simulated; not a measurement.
{"formula": "K4HBrCl2", "space_group": "P2/m", "property": "relaxed structure and formation energy", "method": {"name": "r²SCAN+rVV10", "program": "dft"}, "notes": ["A learned potential took the relaxation's first steps, and DFT finished it. No distortion of lower symmetry was looked for, except any that an order of spins or orbitals brings, so the crystal may be unstable against one.", "The hull is built from a list of measured and predicted phases of these elements, in the same method. Most of those were relaxed by a learned potential and then loosely by DFT, which in a few left the potential's cell as it was.", "A label such as K1 counts that element's sites, in the structure's order.", "The formation energy is relative to bcc K, H₂ molecules, solid Br₂ and Cl₂ molecules.", "Our list of phases has no other structure of this formula, so none was compared.", "The gap in r²SCAN+rVV10 is typically 20 to 30% too narrow, by our tests."], "values": {"formation_energy_eV_per_atom": -1.69, "energy_above_hull_meV_per_atom": 27, "cohesive_energy_eV_per_atom": 2.96, "band_gap_eV": 4.27, "gap_is_direct": false, "least_direct_gap_eV": 4.43, "density_g_per_cm3": 2.11, "volume_Å3_per_atom": 30.27, "magnetic_order": "none", "dimensions_of_bonding": 3, "is_polar": false, "nearest_neighbours_Å": {"K–H": 3.03, "K–Cl": 3.07, "K–Br": 3.17}, "neighbours": {"K1": "1 H at 3.03 Å, 3 Cl (2 at 3.07 and 1 at 3.20 Å) and 2 Br at 3.17 Å [KHCl₃Br₂ octahedron, uneven bonds]", "K2": "2 H at 3.05 Å, 3 Cl (1 at 3.07 and 2 at 3.18 Å) and 1 Br at 3.17 Å [KH₂Cl₃Br octahedron, uneven bonds]", "H": "6 K (2 at 3.03 and 4 at 3.05 Å)", "Br": "6 K at 3.17 Å", "Cl1": "6 K at 3.07 Å", "Cl2": "6 K (4 at 3.18 and 2 at 3.20 Å)"}, "lowest_mixture_of_other_formulas": [{"formula": "KCl", "space_group": "Fm-3m", "share_of_atoms": 0.5, "formation_energy_eV_per_atom": -2.288, "structure_is_from": "the Materials Project"}, {"formula": "KBr", "space_group": "Fm-3m", "share_of_atoms": 0.25, "formation_energy_eV_per_atom": -1.979, "structure_is_from": "the Materials Project"}, {"formula": "KH", "space_group": "Fm-3m", "share_of_atoms": 0.25, "formation_energy_eV_per_atom": -0.309, "structure_is_from": "the Materials Project"}], "energy_above_that_mixture_meV_per_atom": 27}, "structure": {"cell": {"a": 7.627, "b": 4.404, "c": 7.642, "beta": 109.4}, "sites": [["K", "2m", 0.2518, 0, 0.7649], ["K", "2n", 0.2435, 0.5, 0.2356], ["H", "1a", 0, 0, 0], ["Br", "1f", 0, 0.5, 0.5], ["Cl", "1e", 0.5, 0.5, 0], ["Cl", "1g", 0.5, 0, 0.5]], "relaxed_in": "r²SCAN+rVV10", "before_relaxation": {"source": "a calculated one from the Alexandria database", "space_group": "P2/m", "cell": {"a": 7.772, "b": 4.494, "c": 7.792, "beta": 109.33}, "sites": [["K", "2m", 0.2502, 0, 0.7658], ["K", "2n", 0.2448, 0.5, 0.2371], ["H", "1a", 0, 0, 0], ["Br", "1f", 0, 0.5, 0.5], ["Cl", "1e", 0.5, 0.5, 0], ["Cl", "1g", 0.5, 0, 0.5]]}}, "notes_on_the_results": {"notes": ["No moments survive from a start with parallel spins.", "The band gap is indirect, from the zone-boundary point k = (0, 0.5, 0) to the zone-boundary point k = (0.5, 0, 0). The least direct gap lies at the zone-boundary point k = (0, 0.5, 0). Here k is in the reciprocal axes of the conventional cell."], "on_the_method": {"known_error": "On compounds with a large volume per atom in our tests, it missed measured formation enthalpies by 0.06 eV per atom and volumes by 1.7% on average. Its competing phases and elements may have used any of our builds. Put on one zero, their energies agreed within 0.13 meV per atom in nine of ten, but about one magnetic run in fifty ended in another state."}}, "run_times": {"relaxation_and_ground_state": ["The learned potential PET-MAD, first guess at the structure, which DFT may not use (8 atoms): 9 s on 4 vCPUs (AMD EPYC).", "r²SCAN+rVV10 single point (8 atoms, 36 k-points, spin-polarised): 12 s on 4 vCPUs (Intel Xeon).", "r²SCAN+rVV10 relaxation (8 atoms, 36 k-points, 5 steps): 14 s on 4 vCPUs (Intel Xeon).", "r²SCAN+rVV10 relaxation (8 atoms, 144 k-points, 2 steps): 12 s on 16 vCPUs (Intel Xeon).", "r²SCAN+rVV10 single point with band energies (8 atoms, 36 k-points, bands at 109 k-points): 5 s on 16 vCPUs (Intel Xeon).", "r²SCAN+rVV10 single point with band energies (8 atoms, 36 k-points, bands at 35 k-points): 22 s on 4 vCPUs (Intel Xeon).", "Together these used 8.3 vCPU-minutes."]}}